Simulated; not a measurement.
{"material": "amorphous SiO₂/largely crystalline HfO₂ with an oxide layer of 75% Cs and 25% Ga", "family": "dipole layers between amorphous silica and largely crystalline hafnia", "design": {"dopant": "Ga", "codopant": "Cs", "share": 75}, "added_cations_1e14_per_cm2": {"Cs": 5.44, "Ga": 1.81}, "method": "Learned potentials made this structure. NEP89 quenched the two films, and PET-MAD relaxed them, and then, with every mass set to 25 u, melted the middle of the stack at 5000 K, held it at 3200 K for 4.5 ps, cooled it to 1400 K in 9 ps and then to 100 K, and relaxed it. r²SCAN at 500 eV (PAW, Γ point, dipole correction) then relaxed it for up to 12 steps, towards 0.12 eV/Å. Atoms tagged 0 stayed where the potentials put them, and those tagged 2 moved as one body. The undoped stacks' and crystalline oxides' values were calculated beforehand in the DFT code, with the same PAW files. A threshold shift is the vacuum step of a blank, which is the same stack with a layer of HfO₂, less this stack's.", "check_against_measurements": "This method missed its check: for six elements, differences between mean shifts were 0.32 V off, where 0.25 was allowed and predicting no change gives 0.44. That supports a large change's direction, and not its size. The other quantities are unchecked. No measured shift was compared for Cs. No measured shift was compared for Ga.", "limits": "There is no silicon channel, gate metal or fixed charge, and the layer was put at the interface by hand. The potentials have no explicit long-range electrostatics. PET-MAD's energies favour large dipoles more than r²SCAN's do, so it probably exaggerates differences between layers. The slab's free faces can set its gap. The melt's height is fixed by an assumed volume for each oxide, which the added thickness mostly repeats.", "note": "This is one small glass. Its step scatters from glass to glass by 0.6 to 1.2 V, depending on the layer, so only the mean of many is a prediction. A state's shares are as the DFT code divides it among the atoms, and another division would give other shares.", "zero_of_the_shifts": "The blank only adds HfO₂ to HfO₂, which should shift nothing, yet its vacuum step lies 0.26 ± 0.05 V from that of the stack with no layer, for an unknown cause. So the zero of these shifts is unsure by about that much, and those from the blank were mostly more negative than the measured ones.", "threshold_shift_of_all_cells_V": {"mean": -1.679, "standard_error": 0.126, "cells": 123, "mean_from_the_stack_with_no_layer": -1.419}, "r2SCAN": {"vacuum_step_hafnia_less_silica_eV": 0.066, "slab_gap_eV": 3.714, "highest_filled_state_shares": {"O": 0.95, "Si": 0.0, "Hf": 0.03, "Cs": 0.01, "Ga": 0.01}, "lowest_empty_state_shares": {"O": 0.65, "Si": 0.18, "Hf": 0.02, "Cs": 0.13, "Ga": 0.02}, "threshold_shift_V": -0.814, "largest_force_left_eV_per_angstrom": 0.368, "dopants": {"Cs": {"effective_coordination_number": 5.75, "oxygen_bond_angstrom": 3.139, "share_of_its_oxygens_on_Si": 0.46, "share_of_its_oxygens_on_Hf": 0.54}, "Ga": {"effective_coordination_number": 3.93, "oxygen_bond_angstrom": 1.857, "share_of_its_oxygens_on_Si": 0.0, "share_of_its_oxygens_on_Hf": 1.0}}, "Si_O_Si_bridges": 49, "oxygens_on_one_Si": 0, "O_O_bonds": 0}, "structure_from_the_learned_potentials": {"cell_angstrom": [10.5, 10.5, 30.0], "elements": "O Si Si O Si Si O O O O O O O O Si Si O Si O O Si O Si O O O O O O O O O Si Si Si Si O Si O O O O O O O O O Si Si Si O O Si O Si Si Si O O Si O Si O O O O O O O O Si O O O O Hf O Hf Hf O O Hf O O Hf O O O O O O O O O Hf O O O O Hf Hf O Hf Hf Hf O O Hf O Hf O O Hf Hf Hf O Hf O Hf Hf O Hf O O O O O O O O O O O O Hf O O Hf O O Hf Hf O O Cs O Cs O Cs O O O Ga O Cs Ga Cs Cs", "tags": "00111101010010011110101010000111100000111001111110000100010111100000100121211221211121122222111212121221122221222221121211111112212111122221121211111111111111", "positions_angstrom": [[3.792, 8.636, 7.723], [7.759, 6.128, 5.99], [9.799, 1.138, 9.498], [5.512, 9.462, 12.322], [0.03, 8.752, 9.003], [2.108, 9.605, 11.145], [2.529, 9.743, 5.793], [4.013, 5.311, 9.922], [0.84, 8.974, 7.597], [9.702, 7.336, 9.12], [9.82, 1.981, 8.125], [0.315, 0.647, 6.105], [1.003, 8.731, 10.311], [5.934, 2.507, 5.699], [5.158, 8.145, 8.464], [5.897, 0.54, 11.896], [7.806, 3.39, 11.988], [3.187, 1.16, 9.143], [4.596, 1.485, 12.24], [5.305, 6.587, 8.081], [0.636, 1.438, 12.088], [7.894, 6.068, 7.601], [4.862, 5.317, 11.318], [7.062, 10.428, 5.653], [8.593, 1.686, 10.397], [6.581, 5.103, 5.541], [7.075, 1.338, 7.851], [5.059, 8.904, 5.416], [7.426, 7.683, 5.58], [5.134, 8.287, 10.055], [3.067, 8.486, 11.824], [6.14, 0.529, 10.299], [7.431, 4.061, 10.576], [0.003, 4.905, 6.128], [1.467, 10.311, 6.878], [2.9, 5.617, 5.922], [6.392, 8.9, 7.721], [5.436, 4.038, 6.007], [4.149, 4.071, 12.102], [4.777, 6.729, 12.148], [9.679, 0.582, 12.485], [0.161, 3.307, 5.975], [8.515, 2.015, 5.802], [6.432, 5.282, 10.993], [1.568, 0.012, 12.344], [0.651, 1.35, 10.383], [3.182, 2.478, 10.131], [8.658, 1.902, 12.069], [6.099, 1.619, 9.091], [7.073, 1.446, 6.233], [10.377, 5.223, 7.727], [4.625, 1.343, 8.431], [3.629, 8.592, 6.087], [8.667, 4.873, 9.793], [6.535, 8.962, 6.082], [9.963, 1.967, 6.505], [4.356, 5.309, 8.346], [2.076, 2.414, 12.496], [9.2, 5.596, 5.407], [3.488, 2.591, 11.733], [3.109, 10.376, 10.126], [4.643, 8.268, 11.595], [9.56, 10.039, 9.18], [1.372, 5.433, 5.454], [4.016, 4.548, 5.335], [2.956, 5.472, 7.548], [5.168, 4.098, 7.622], [2.117, 0.875, 7.952], [10.13, 2.79, 12.404], [3.246, 7.139, 5.515], [9.157, 5.873, 8.58], [7.237, 1.014, 12.66], [4.294, 7.421, 24.664], [2.221, 1.667, 20.295], [0.797, 10.235, 24.62], [6.057, 9.84, 20.223], [4.306, 9.068, 21.031], [0.796, 3.615, 23.13], [4.297, 8.867, 23.143], [0.766, 3.991, 21.012], [6.048, 5.03, 22.648], [2.633, 5.176, 20.581], [6.565, 5.665, 17.395], [9.843, 1.712, 20.341], [4.296, 3.614, 23.132], [9.984, 9.657, 18.704], [4.533, 3.119, 17.124], [6.048, 10.28, 22.658], [0.796, 4.98, 24.605], [7.794, 10.234, 24.619], [7.798, 4.982, 24.605], [2.546, 5.029, 22.649], [1.09, 6.481, 20.402], [7.815, 9.077, 21.053], [2.742, 10.28, 20.468], [7.794, 2.177, 24.661], [1.044, 7.245, 17.319], [7.794, 7.421, 24.663], [7.939, 3.785, 20.975], [6.045, 6.277, 24.235], [7.576, 7.158, 18.271], [4.294, 2.175, 24.663], [0.796, 8.868, 23.145], [0.802, 2.741, 19.236], [8.211, 2.584, 19.204], [2.547, 2.5, 22.848], [9.546, 7.754, 22.853], [7.796, 8.868, 23.144], [9.545, 10.28, 22.663], [5.926, 4.911, 20.558], [6.045, 7.754, 22.852], [2.545, 10.281, 22.66], [9.545, 6.275, 24.235], [9.544, 1.033, 24.244], [2.546, 6.276, 24.235], [2.126, 9.52, 18.721], [9.525, 5.385, 20.494], [0.796, 2.177, 24.659], [9.364, 10.313, 20.515], [6.045, 1.029, 24.242], [9.667, 4.154, 18.958], [10.404, 8.091, 15.953], [7.452, 6.102, 20.106], [10.064, 1.819, 17.847], [2.424, 4.088, 18.917], [6.03, 3.352, 19.262], [7.535, 0.729, 19.673], [9.545, 2.502, 22.849], [4.3, 10.233, 24.616], [4.364, 6.053, 20.032], [4.297, 4.98, 24.605], [4.155, 3.654, 21.0], [0.781, 9.293, 20.978], [6.336, 8.648, 18.676], [0.723, 8.021, 19.138], [9.547, 5.029, 22.647], [6.044, 2.501, 22.848], [7.795, 3.616, 23.13], [2.546, 7.755, 22.853], [4.564, 0.675, 19.553], [3.857, 2.496, 18.958], [2.546, 1.031, 24.242], [9.434, 7.038, 19.204], [0.796, 7.421, 24.664], [9.637, 4.379, 15.782], [2.154, 1.715, 17.812], [8.669, 8.4, 12.278], [8.549, 7.798, 16.622], [3.151, 0.962, 15.123], [0.543, 9.996, 16.03], [6.444, 3.093, 9.695], [0.028, 7.186, 14.306], [6.164, 3.873, 17.403], [7.66, 2.872, 17.259], [0.979, 5.489, 11.91], [0.778, 0.333, 17.64], [3.722, 6.345, 16.931], [7.814, 0.249, 16.209]]}, "structure_after_r2SCAN": {"cell_angstrom": [10.5, 10.5, 30.0], "elements": "O Si Si O Si Si O O O O O O O O Si Si O Si O O Si O Si O O O O O O O O O Si Si Si Si O Si O O O O O O O O O Si Si Si O O Si O Si Si Si O O Si O Si O O O O O O O O Si O O O O Hf O Hf Hf O O Hf O O Hf O O O O O O O O O Hf O O O O Hf Hf O Hf Hf Hf O O Hf O Hf O O Hf Hf Hf O Hf O Hf Hf O Hf O O O O O O O O O O O O Hf O O Hf O O Hf Hf O O Cs O Cs O Cs O O O Ga O Cs Ga Cs Cs", "tags": "00111101010010011110101010000111100000111001111110000100010111100000100121211221211121122222111212121221122221222221121211111112212111122221121211111111111111", "positions_angstrom": [[3.792, 8.636, 7.723], [7.759, 6.128, 5.99], [9.785, 1.13, 9.494], [5.478, 9.448, 12.331], [0.016, 8.754, 8.986], [2.101, 9.565, 11.116], [2.529, 9.743, 5.793], [4.022, 5.309, 9.921], [0.84, 8.974, 7.597], [9.683, 7.344, 9.089], [9.82, 1.981, 8.125], [0.315, 0.647, 6.105], [1.0, 8.712, 10.272], [5.934, 2.507, 5.699], [5.158, 8.145, 8.464], [5.874, 0.518, 11.885], [7.833, 3.344, 11.969], [3.185, 1.158, 9.145], [4.581, 1.467, 12.213], [5.305, 6.587, 8.081], [0.602, 1.353, 12.073], [7.894, 6.068, 7.601], [4.849, 5.292, 11.328], [7.062, 10.428, 5.653], [8.562, 1.682, 10.363], [6.581, 5.103, 5.541], [7.075, 1.338, 7.851], [5.059, 8.904, 5.416], [7.426, 7.683, 5.58], [5.173, 8.283, 10.055], [3.062, 8.45, 11.784], [6.136, 0.504, 10.29], [7.432, 4.035, 10.584], [0.003, 4.905, 6.128], [1.467, 10.311, 6.878], [2.9, 5.617, 5.922], [6.392, 8.9, 7.721], [5.436, 4.038, 6.007], [4.118, 4.05, 12.099], [4.784, 6.714, 12.15], [9.633, 0.455, 12.308], [0.161, 3.307, 5.975], [8.515, 2.015, 5.802], [6.423, 5.238, 11.021], [1.538, -0.055, 12.318], [0.643, 1.36, 10.362], [3.173, 2.472, 10.126], [8.623, 1.816, 12.053], [6.099, 1.608, 9.095], [7.073, 1.446, 6.233], [10.377, 5.223, 7.727], [4.625, 1.343, 8.431], [3.629, 8.592, 6.087], [8.654, 4.879, 9.79], [6.535, 8.962, 6.082], [9.963, 1.967, 6.505], [4.356, 5.309, 8.346], [2.042, 2.35, 12.469], [9.2, 5.596, 5.407], [3.457, 2.569, 11.736], [3.103, 10.363, 10.115], [4.638, 8.241, 11.582], [9.548, 10.038, 9.148], [1.372, 5.433, 5.454], [4.016, 4.548, 5.335], [2.956, 5.472, 7.548], [5.168, 4.098, 7.622], [2.117, 0.875, 7.952], [10.084, 2.636, 12.529], [3.246, 7.139, 5.515], [9.157, 5.873, 8.58], [7.207, 0.986, 12.656], [4.237, 6.849, 24.269], [2.198, 1.086, 19.894], [0.739, 9.663, 24.224], [6.011, 9.302, 19.876], [4.272, 8.499, 20.645], [0.739, 3.043, 22.734], [4.239, 8.295, 22.747], [0.716, 3.415, 20.626], [5.991, 4.458, 22.252], [2.559, 4.599, 20.187], [6.375, 5.14, 17.154], [9.79, 1.141, 19.962], [4.238, 3.042, 22.736], [9.986, 9.14, 18.285], [4.452, 2.432, 16.786], [5.991, 9.708, 22.262], [0.738, 4.408, 24.209], [7.736, 9.662, 24.223], [7.741, 4.409, 24.209], [2.489, 4.457, 22.253], [1.036, 5.909, 19.996], [7.767, 8.515, 20.652], [2.701, 9.682, 20.072], [7.736, 1.605, 24.265], [0.96, 6.7, 16.891], [7.736, 6.849, 24.268], [7.87, 3.221, 20.562], [5.988, 5.704, 23.839], [7.497, 6.603, 17.947], [4.236, 1.603, 24.267], [0.739, 8.296, 22.749], [0.729, 2.165, 18.874], [8.152, 2.037, 18.782], [2.489, 1.928, 22.452], [9.489, 7.182, 22.457], [7.738, 8.296, 22.748], [9.487, 9.708, 22.267], [5.87, 4.382, 20.17], [5.988, 7.182, 22.456], [2.488, 9.709, 22.265], [9.488, 5.703, 23.839], [9.487, 0.461, 23.848], [2.488, 5.704, 23.839], [2.212, 8.769, 18.388], [9.467, 4.842, 20.118], [0.738, 1.605, 24.264], [9.313, 9.757, 20.143], [5.988, 0.457, 23.846], [9.618, 3.625, 18.586], [10.265, 7.576, 15.603], [7.407, 5.582, 19.789], [9.819, 1.33, 17.48], [2.362, 3.477, 18.54], [5.93, 2.805, 18.889], [7.478, 0.186, 19.284], [9.487, 1.93, 22.454], [4.242, 9.661, 24.221], [4.286, 5.51, 19.696], [4.239, 4.408, 24.209], [4.103, 3.086, 20.597], [0.703, 8.728, 20.576], [6.272, 8.116, 18.3], [0.687, 7.454, 18.745], [9.489, 4.457, 22.252], [5.986, 1.929, 22.453], [7.737, 3.044, 22.735], [2.489, 7.183, 22.457], [4.516, 0.106, 19.187], [3.836, 1.954, 18.683], [2.488, 0.459, 23.847], [9.37, 6.51, 18.831], [0.738, 6.849, 24.268], [9.742, 3.783, 15.513], [1.9, 1.08, 17.432], [8.61, 8.248, 12.136], [8.409, 7.259, 16.266], [3.154, 0.444, 14.968], [0.331, 9.488, 15.603], [6.426, 3.085, 9.698], [-0.13, 6.816, 13.884], [6.007, 3.343, 17.032], [7.532, 2.397, 16.855], [0.932, 5.274, 11.816], [0.481, -0.131, 17.19], [3.879, 6.859, 16.848], [7.523, -0.285, 15.919]]}, "run_times": ["melt and quench of 2 cells with the learned potential PET-MAD, 64 runs (158 atoms): 3,193 to 6,081 s each on 4 vCPUs (AMD EPYC).", "r²SCAN relaxation, 125 runs (158 atoms): 126 to 1,366 s each on 16 vCPUs (AMD EPYC, Intel Xeon).", "HSE06 single point, 4 runs (158 atoms): 643 to 978 s each on 16 vCPUs (AMD EPYC, Intel Xeon)."]}